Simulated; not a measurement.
{"formula": "In2TeO6", "space_group": "Pnnm", "property": "lattice thermal conductivity", "of": {"temperature_K": 300}, "method": {"name": "the phonons' Boltzmann equation with three-phonon, four-phonon and isotope scattering, and wave-like tunnelling between branches, on forces from r²SCAN", "program": "The DFT code, phono3py 4.13 and FourPhonon 1.3, with our own scripts for the force constants", "known_error": "In our test of r²SCAN near 300 K on 44 crystals that are bonded in three dimensions, it lay typically 13% above single crystals' measured values and 50% above polycrystals', and one in ten was off by a factor of 2."}, "notes": ["The conductivity is a mean over directions, for the perfect lattice as it is at 0 K, whether or not that survives to this temperature.", "The force constants were fitted to the forces in 78 randomly displaced supercells, with Born charges found by perturbation theory with r²SCAN.", "The strongest bonds set the cubic forces' share, which says little of a loosely held atom.", "The carriers' medians are weighted by the heat that each mode carries, and that of the free path needn't be the product of the other two. These medians follow whichever modes still carry the heat, so more scattering can raise them.", "Branches are counted from the lowest at each wavevector.", "The phonons' mesh has 405 wavevectors, and a listed mode's share of the heat is that of all its equivalent wavevectors together. The modes nearest Γ also stand for the longer waves that the mesh misses, so their shares, and those of the lowest frequencies, depend on the mesh.", "Tunnelling between branches is in the conductivity, and is left out of the shares of the heat and of the medians.", "The crystal is taken as perfectly ordered, and any mixing of its elements on one kind of site, as in a solid solution, would usually lower the conductivity, and greatly if their masses differ widely.", "An element's sites are numbered in the order in which the structure lists them.", "Wavevectors q are in the reciprocal axes of the conventional cell.", "The values leave out spin–orbit coupling.", "The remaining notes are on the crystal's structure and ground state.", "The gap of an oxide of Zn, Cd, In or tetravalent Sn in r²SCAN is often half the real one."], "values": {"conductivity_W_per_m_K": 12, "conductivity_by_axis_W_per_m_K": {"a": 8.6, "b": 16, "c": 12}, "isotopically_pure_conductivity_W_per_m_K": 12, "conductivity_in_100_nm_grains_W_per_m_K": 6.4, "conductivity_by_axis_within_one_100_nm_grain_W_per_m_K": {"a": 4.0, "b": 8.9, "c": 6.3}, "frequency_below_which_heat_is_carried_in_100_nm_grains_cm-1": {"50%": 78, "90%": 164}, "percent_of_heat_by_the_lowest_three_branches_in_100_nm_grains": 60, "lattice_thermal_diffusivity_mm2_per_s": 5.2, "isochoric_heat_capacity_MJ_per_m3_K": 2.32, "heat_carriers": {"median_free_path_nm": 87, "median_speed_km_per_s": 2.7, "median_lifetime_ps": 27, "percent_of_heat_capacity_that_carries_half_the_heat": 0.95}, "frequency_below_which_heat_is_carried_cm-1": {"50%": 59, "90%": 125}, "percent_of_heat_by_frequency_cm-1": {"0 to 40": 25, "40 to 60": 25, "60 to 80": 19, "80 to 100": 13, "100 to 120": 6, "120 to 140": 4, "140 to 160": 1, "160 to 180": 1, "over 180": 4}, "percent_of_heat_by_branch": {"1": 27, "2": 24, "3": 23, "4": 7, "5": 8, "6": 1, "7 to 54": 10}, "modes_that_carry_the_most_heat": [{"branch": 3, "at": "q = (1/9, 0, 0)", "equivalent_wavevectors": 2, "frequency_cm-1": 31, "speed_km_per_s": 4.2, "lifetime_ps": 120, "percent_of_heat": 2.8}, {"branch": 3, "at": "q = (1/9, 1/9, 0)", "equivalent_wavevectors": 4, "frequency_cm-1": 54, "speed_km_per_s": 5.7, "lifetime_ps": 33, "percent_of_heat": 2.3}, {"branch": 2, "at": "q = (1/9, 1/9, 1/5)", "equivalent_wavevectors": 8, "frequency_cm-1": 41, "speed_km_per_s": 3.1, "lifetime_ps": 58, "percent_of_heat": 2.3}, {"branch": 3, "at": "q = (1/9, 1/9, 1/5)", "equivalent_wavevectors": 8, "frequency_cm-1": 70, "speed_km_per_s": 4.6, "lifetime_ps": 27, "percent_of_heat": 2.3}, {"branch": 3, "at": "q = (0, 1/9, 0)", "equivalent_wavevectors": 2, "frequency_cm-1": 45, "speed_km_per_s": 6.5, "lifetime_ps": 45, "percent_of_heat": 2.2}, {"branch": 3, "at": "q = (1/9, 0, 1/5)", "equivalent_wavevectors": 4, "frequency_cm-1": 58, "speed_km_per_s": 5.4, "lifetime_ps": 33, "percent_of_heat": 2.2}, {"branch": 1, "at": "q = (1/9, 1/9, 0)", "equivalent_wavevectors": 4, "frequency_cm-1": 27, "speed_km_per_s": 2.6, "lifetime_ps": 140, "percent_of_heat": 2.2}, {"branch": 2, "at": "q = (0, 1/9, 1/5)", "equivalent_wavevectors": 4, "frequency_cm-1": 35, "speed_km_per_s": 3.3, "lifetime_ps": 85, "percent_of_heat": 2.1}], "heat_capacity_weighted_anharmonic_linewidth_percent_of_frequency": 1.4, "cubic_forces_at_classical_thermal_displacements_percent_of_harmonic": 13, "four_phonon_percent_of_heat_carrying_phonons_scattering": 4, "tunnelling_percent_of_conductivity": 2}, "structure": {"cell": {"a": 5.071, "b": 5.405, "c": 8.764}, "sites": [["In", "4e", 0, 0, 0.1959], ["Te", "2c", 0, 0.5, 0], ["O", "4g", 0.1925, 0.1966, 0], ["O", "8h", 0.2143, 0.653, 0.1576]], "relaxed_in": "r²SCAN", "starting_structure": "a calculated one from the Alexandria database"}, "ground_state": {"method": "r²SCAN", "program": "dft", "energy_above_hull_meV_per_atom": 40, "magnetic_order": "none"}, "notes_on_the_results": {"notes": ["The conductivity would be 4% higher without four-phonon scattering, and unchanged in the relaxation-time approximation.", "Our own correction for the longest sound waves, which phono3py's mesh samples poorly, gives 14% of the conductivity.", "The grains' walls are taken to scatter every phonon. The conductivity in grains includes 0.23 W/(m K) of tunnelling, which was calculated again with the walls' scattering added to the modes' widths. The values by axis within one grain include tunnelling.", "By the fitted force constants, the lowest optical mode at Γ is 76 cm⁻¹, moving the atoms mostly along a, with 78% of its kinetic energy on In and 22% on O (17% on O2); and the lowest mode of the waves that double the cell, at q = (0, 0, 1/2), is 48 cm⁻¹, moving the atoms mostly along a, with 59% of its kinetic energy on In, 24% on Te and 17% on O (12% on O2). A mode can be low because its atoms are heavy, so these shares needn't show which atom is held most loosely.", "A separate calculation of its harmonic spectrum, by frozen waves, found no imaginary mode at its own wavevectors.", "The remaining notes are on the crystal's structure and ground state.", "The crystal lies 40 meV per atom above another structure of this formula, one from the Materials Project in space group P321."]}, "run_times": {"this_property": ["Drawing of randomly displaced supercells: 2 s on 4 vCPUs (AMD EPYC).", "r²SCAN single point, 80 runs: from 6 s (54 atoms, 2×2×2 k-mesh) to 42 s (90 atoms, 2×2×2 k-mesh) on 16 vCPUs, summing to 16 min.", "r²SCAN single point, 2 runs (54 atoms, 6 k-points): 16 to 19 s each on 4 vCPUs (AMD EPYC).", "r²SCAN DFPT permittivity and Born charges with their ground state (18 atoms, 72 k-points, further k-points of its own for the field's response): 28 s on 16 vCPUs (AMD EPYC).", "phono3py and FourPhonon, phonon Boltzmann transport with three-phonon scattering and randomly sampled four-phonon processes, after a fit of force constants to given forces (18 atoms, 405 three-phonon q-points): 3.3 min on 16 vCPUs (Intel Xeon).", "Together these used 5.2 vCPU-hours."]}}